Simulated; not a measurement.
{"formula": "K2NaPuF6", "space_group": "P2_1/c", "property": "magnetic ordering temperature, exchange couplings and magnons", "method": {"name": "r²SCAN+U (U = 1 eV on Pu) fit to collinear orders' energies, with a classical Monte Carlo", "program": "The DFT code and UppASD 6.0.2", "known_error": "Our tests had too few crystals with such spins to give its error."}, "notes": ["These values belong to the calculated collinear order, which may well not be the real one, and another order would have others.", "The couplings are from the energies of collinear orders, with the relaxed crystal held. 17 runs were made, in cells of up to 40 atoms. The k-meshes have 16 to 36 points.", "The remaining notes are on the crystal's structure and ground state.", "With spin–orbit coupling a gap in r²SCAN+U is usually too narrow, so it needn't be nearer the real one than the gap without.", "r²SCAN+U can choose the wrong magnetic order, or give one to a crystal that really has none."], "caution": "The crystal's structure or ground state is in some doubt; see the notes after the results.", "structure": {"cell": {"a": 6.209, "b": 6.322, "c": 10.574, "beta": 123.73}, "sites": [["K", "4e", 0.2241, 0.0491, 0.7443], ["Na", "2a", 0, 0, 0], ["Pu", "2d", 0.5, 0, 0.5], ["F", "4e", 0.153, 0.2082, 0.4464], ["F", "4e", 0.2347, 0.7164, 0.4418], ["F", "4e", 0.3511, 0.0399, 0.2504]], "relaxed_in": "r²SCAN+U (U = 1 eV on Pu)", "starting_structure": "a calculated one from the Alexandria database"}, "values": {"curie_temperature_K": null}, "ground_state": {"method": "r²SCAN+U", "program": "dft", "energy_above_hull_meV_per_atom": 50, "magnetic_order": "ferromagnetic", "kind_of_order_is_decided_in_this_method": false}, "notes_on_the_results": {"notes": ["Because of the f moments of Pu, none of the figures below is given as a value.", "They are fitted to E = −Σ J e·e over pairs of unit vectors, so a positive J favours parallel spins. There are 6 couplings, out to 8.9 Å, which take in those of longer bonds. The fit has no separate term for one bond within that reach, at 8.86 Å, so its coupling is either missing or taken in by others. The fit misses the energies by 0.00 meV per spin, where those energies span 0.05 meV per spin. The spins are Pu 5.0 μB, by the orders' net moments. Spin–orbit coupling is left out, and the functional describes the f moments of Pu badly, so what follows may be far from the truth.", "No coupling reaches 0.01 meV, so its spins are as good as free, and there are no values.", "The remaining notes are on the crystal's structure and ground state.", "The ground state's moments on plutonium are the spins alone, without the orbital moments that spin–orbit coupling brings. The real moments on plutonium, and their order, may be quite different, or they may vanish.", "The magnetic order is undecided, since the lowest states are too close to rank with confidence."]}, "run_times": {"this_property": ["r²SCAN+U single point, 16 runs (spin-polarised): from 44 s (20 atoms, 36 k-points) to 2.6 min (40 atoms, 18 k-points) on 16 vCPUs (Intel Xeon), summing to 24 min.", "r²SCAN+U single point (20 atoms, 36 k-points, spin-polarised): 1.9 min on 4 vCPUs (Intel Xeon).", "Together these used 6.6 vCPU-hours."]}}